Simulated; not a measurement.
{"formula": "YAg2Sn2", "space_group": "I4/mmm", "property": "Mössbauer parameters", "of": {"nucleus": "119Sn"}, "method": {"name": "r²SCAN", "program": "dft", "known_error": "In our tests its isomer shifts missed 27 measured ones by 0.12 mm/s on average, and its splittings were typically a quarter off, and too large for tin(II)."}, "notes": ["The parameters are for atoms at rest. Velocities are for the γ ray of 23.87 keV. The splitting has the sign of eQVzz, for the excited level's tabulated quadrupole moment Q of −132 mb (Stone, IAEA, INDC(NDS)-0833, 2021).", "The isomer shift is against CaSnO₃ or SnO₂, from the density at the nucleus by a straight line that is fitted to the measured shifts of 27 sites. How well it ranks similar crystals hasn't been tested.", "Spin–orbit coupling is left out, which can move the gradients at and beside Sn. In our tests it moved some heavy elements' by next to nothing, and Bi's in Bi₂Se₃ by over half.", "The remaining notes are on the crystal's structure and ground state.", "r²SCAN puts grey tin, the reference for Sn, about 0.1 eV per atom too far below white tin, the metal (against the real difference in Mehl et al., arXiv:2010.07168). So a metal's formation energy can be about 0.1 eV too high for each Sn atom, as our fit to measured intermetallics also finds, with a wide scatter. That changes its energy above the hull only where elemental Sn is a competing phase."], "values": {"sites": {"Sn": {"isomer_shift_mm_per_s": 1.74, "quadrupole_splitting_mm_per_s": -0.73, "Vzz_1e21_V_per_m2": 8.87, "asymmetry": 0, "Vzz_axis": "along c (towards a neighbouring Sn)"}}}, "structure": {"cell": {"a": 4.365, "c": 12.255}, "sites": [["Y", "2a", 0, 0, 0], ["Ag", "4d", 0, 0.5, 0.25], ["Sn", "4e", 0, 0, 0.3882]], "relaxed_in": "r²SCAN", "starting_structure": "a guess, made by putting other elements into a known structure and scaling its cell"}, "ground_state": {"method": "r²SCAN", "program": "dft", "energy_above_hull_meV_per_atom": 92, "magnetic_order": "none"}, "notes_on_the_results": {"notes": ["By Löwdin's projections, Sn's valence shell holds 1.43 s and 3.28 p electrons, of which the p orbital along the axis of Vzz holds 0.95 electrons, and the two across it 1.16 each on average. These counts move charge from anions to cations, so they compare only between sites with like neighbours, and to about 0.03 electron. In our tests such counts followed large changes of a gradient, but not always those of about 10%. In a few test crystals an s electron was worth about +3.6 mm/s of shift, and a p electron −0.4."]}, "run_times": {"this_property": ["r²SCAN single point with electric field gradients (5 atoms, 4,000 k-points): 10 s on 16 vCPUs (AMD EPYC).", "r²SCAN single point with electric field gradients (5 atoms, 1,728 k-points): 15 s on 4 vCPUs (AMD EPYC).", "r²SCAN single point (5 atoms, 800 k-points): 13 s on 4 vCPUs (AMD EPYC).", "Together these used 4.5 vCPU-minutes."]}}